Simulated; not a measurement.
{"formula": "Y3ScPd2", "space_group": "Immm", "property": "optical response and colour of a metal", "method": {"name": "r²SCAN", "program": "dft", "known_error": "In our tests on 21 metals, its reflectance near 633 nm missed the measured one by 4 percentage points in the median, but by 19 to 28 in copper, TiN and AuAl₂, and in an earlier test by 38 in VN."}, "notes": ["The spectrum is that of independent particles, without local fields or spin–orbit coupling. The free electrons' damping isn't calculated, but taken as 0.1 eV. The transitions between bands are smeared by 0.1 eV, and their lifetimes, which would smooth peaks and dips, are left out.", "A reflectance is a flat surface's at normal incidence, and the colour is that of its mirror reflection in daylight. They and ε are means over polarisations. The film is free-standing and has that mean ε, and the sunlight is AM1.5G. The sphere is far smaller than the wavelength, and a value for a range is a mean over photon energy.", "The lowest plasmon is taken as the first energy at which ε₁ rises through zero with an ε₂ under 2, or under 5 if that zero is sharp. The strongest peak of energy loss can lie far higher. Over 8 eV ε₁ often grazes zero, so the plasmon can be many eV wide, and another zero could have counted. Its energy hasn't been tested against measurement."], "caution": "The crystal's structure or ground state is in some doubt; see the notes after the results.", "values": {"unscreened_plasma_energy_of_free_electrons_eV": 2.92, "least_unscreened_plasma_energy_over_polarisations_eV": 1.77, "polarisation_of_plasmon_and_onset": "along a", "lowest_plasmon_eV": 11.19, "interband_onset_eV": null, "reflectance_percent": {"450 nm": 41, "550 nm": 47, "633 nm": 58, "650 nm": 58}, "permittivity_at_633_nm": {"ε1": -6.3, "ε2": 14}, "interband_ε2": {"0.5 eV": 49, "0.75 eV": 34, "1 eV": 24, "1.25 eV": 27, "1.5 eV": 24, "2 eV": 13, "3 eV": 7.9, "5 eV": 6.7}, "plasmonic_quality_−ε1/ε2_at_633_nm": 0.45, "colour_CIELAB": {"L*": 75, "a*": 5, "b*": 9, "C*": 10}, "sunlight_absorbed_by_an_opaque_piece_percent": 46, "daylight_through_a_10_nm_film_percent": 38, "width_of_hyperbolic_range_eV": 0.0, "absorption_of_a_small_sphere_in_water_um2_per_um3": {"400 to 700 nm": 24, "700 to 1350 nm": 6.4}, "mean_interband_ε2_from_800_to_2500_nm": 29}, "structure": {"cell": {"a": 4.225, "b": 4.855, "c": 14.442}, "sites": [["Y", "2a", 0, 0, 0], ["Y", "4j", 0.5, 0, 0.1855], ["Sc", "2c", 0.5, 0.5, 0], ["Pd", "4j", 0.5, 0, 0.3764]], "relaxed_in": "r²SCAN", "starting_structure": "a calculated one from the Alexandria database"}, "ground_state": {"method": "r²SCAN", "program": "dft", "energy_above_hull_meV_per_atom": 102, "magnetic_order": "none"}, "notes_on_the_results": {"notes": ["The free electrons' plasma energy is 2.92 eV (3.4 along a, 3.3 along b and 1.8 along c). The plasmon is given for light polarised along a, where the crystal conducts best. That polarisation's ε₁ first rises through zero at 2.47 eV, but with an ε₂ of 6.4 that is too damped to count as a plasmon. The lowest zero that is sharp, or has little loss, is the plasmon at 11.19 eV.", "Up to 8 eV, the mean ε₂ of the transitions between bands has local peaks of 11 at 4.0 eV and 4.4 at 7.3 eV. For light polarised along a, the ε₂ of the transitions between bands is already over 1 at 0.3 eV, the lowest energy that is looked at, so no onset is given. A clear window, in which it stays under 1 just above the plasmon, is looked for only where the plasmon lies under 5 eV.", "At 633 nm, by axis, ε is −4.0 + 11i along a, −3.6 + 14i along b and −11 + 17i along c. Depending on the polarisation, it reflects 53% along a, 53% along b and 67% along c, a contrast of 14 points.", "The absorption of a small sphere of it in water has no strong, clear peak between 0.5 and 5 eV, but rises to 78 μm² per μm³ by 5 eV. The sphere's plasmon needs ε₁ near −3.5 and a small ε₂.", "From 0.3 eV, the lowest energy that is looked at, to 1.59 eV, ε₁ is negative for one polarisation and positive for another, and that is the widest of several such stretches. But to count as hyperbolic it has to be larger in size than ε₂ in both, and no such range is 0.05 eV wide. Within that stretch it comes nearest at 0.96 eV, where ε is −12 + 21i along a, −6.9 + 18i along b and 17 + 35i along c.", "The remaining notes are on the crystal's structure and ground state.", "Started from a learned potential's guess instead, DFT relaxes the crystal into another form, with space group Immm and 24.43 Å³ per atom, which is 20 meV per atom lower, and which the energy above the hull doesn't count."]}, "run_times": {"this_property": ["r²SCAN single point with independent-particle optics (6 atoms, 405 k-points, 114 bands, k·p interpolation between the k-points): 2.0 min on 4 vCPUs (Intel Xeon)."]}}